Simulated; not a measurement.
{"fragment": "Me-amd", "formula": "C4H9N2", "abbreviations": {"Me-amd": "N,N'-dimethylacetamidinate, C4H9N2"}, "face": "Rh(111)", "about": "Part of a network of reactions for the thermal atomic layer deposition of Rh on itself. The slab was cut from the crystal at rev-vdW-DF2's lattice (a = 3.811 Å), and is 6.6 Å thick, with its lowest 50% of atoms held. In rev-vdW-DF2's tests of this slab with Cl, CO and an adatom, a finer k-mesh than the energies' moved an energy of adsorption by up to 0.01 eV (0.6%), a wider cell (where the site was the same) by 0.04 eV (2.1%), and more held layers by 0.06 eV (3.0%), where the percentages are of those energies' mean size. The clean slab has no moment in rev-vdW-DF2, but r²SCAN+rVV10 has a magnetic state that is 3 meV an atom lower, which isn't used.", "method": "Plane-wave PAW DFT. rev-vdW-DF2 made the structures and vibrations, from starts that learned potentials proposed, and r²SCAN+rVV10, optB88-vdW and RPBE are single points on those structures. optB88-vdW is close kin to rev-vdW-DF2, so their agreement shows little, and RPBE has no dispersion, so it binds large fragments too weakly. A star marks what is adsorbed. Each fragment is alone in its cell on a clean face, where a film that grows is crowded and rough. Energies are electronic, with no zero-point energy unless they say so. The slab is Rh64, with its lowest 32 atoms held, in a cell of 1.01 nm² by 25 Å, with a dipole correction. Its k-mesh is 2×2 shifted for structures and 3×3 shifted for energies, which are extrapolated from a Gaussian smearing of 0.2 eV. Each energy had a search for lower electronic states. rev-vdW-DF2's also tested for a magnet, and the other methods have spin only where it found one. Free molecules and solids were relaxed in rev-vdW-DF2 too, in cells and meshes of their own, and each method has one cutoff for them and the slab. Atoms count as bonded within 1.22 times the sum of their covalent radii plus 0.1 Å, and hollows of different stacking aren't told apart. Wavenumbers are with the slab held still, so by the reduced mass the stretch of a bond to one of its atoms is too low, by up to about half where that atom is much the lighter.", "search": "The learned potential PET-MAD relaxed 64 starts, which were made by docking it at random sites. It then tried 32 changes to the lowest. Another learned potential relaxed 96 more starts. DFT relaxed 4 of the proposed structures.", "known_errors": ["Against 9 binding energies of H, O and small molecules on Ru, Rh and Ir, derived from measurements, the mean absolute error was 0.33 eV (29% of the mean size) in rev-vdW-DF2, 0.49 (43%) in r²SCAN+rVV10, 0.33 (29%) in optB88-vdW and 0.29 (25%) in RPBE. In rev-vdW-DF2, all of them were too strong. RPBE's error is mostly that of NH₃ and two alkanes, which it binds too weakly or not at all. In rev-vdW-DF2, 7 differences between them of over 0.2 eV (0.61 on average) were 25% off, and 100% had the right sign. So rev-vdW-DF2 missed our pass mark (0.2 eV and 25%, with differences under 50% off and 85% right in sign). Trends between faces are barely tested. No measured case had a halogen, a precursor or a large ligand, or was on Mo or a compound.", "A random 75 early fragments were searched again, about three times as hard and from another seed. In rev-vdW-DF2 that found a state over 0.1 eV lower (3% of a mean formation energy) in 6 of them, by at most 0.8 eV. The larger ones among them had had about 50 to 65 starts on PET-MAD, where later ones have 112."], "formation_energy_eV": {"reaction": "4 CH4(g) + 2 NH3(g) → Me-amd* + 6.5 H2(g)", "rev-vdW-DF2": 2.96, "r²SCAN+rVV10": 3.3, "optB88-vdW": 2.84, "RPBE": 5.14, "range": "2.30 eV, 65% of their mean size (0.46 eV without RPBE)", "signs": "agree"}, "in_rev-vdW-DF2": {"bonded": "N to 1 Rh (×2)", "bonds_to_the_slab_Å": {"N5–Rh(s)": [2.03], "N11–Rh(s)": [2.03]}, "own_bonds_Å": {"C1–N5": 1.46, "N5–C6": 1.34, "C6–C7": 1.51, "C6–N11": 1.34, "N11–C12": 1.46}, "bader_charge_e": -0.23, "bader_charges_e": {"C1": 0.33, "N5": -1.05, "C6": 1.03, "C7": 0.02, "N11": -1.05, "C12": 0.33}, "work_function_eV": {"clean": 5.43, "with_it": 4.06}, "d_band_centre_of_the_bonded_atoms_when_clean_eV": -1.77, "largest_move_of_a_slab_atom_Å": 0.11, "wavenumbers_cm-1": "43 52 95 104 111 171 189 223 246 265 281 372 442 519 538 629 815 964 1001 1021 1062 1068 1091 1121 1137 1347 1357 1365 1394 1403 1415 1417 1425 1427 1460 1471 2875 2877 2925 2926 2949 2967 2969 3035 3065", "poses_and_their_eV_above_it_on_the_structures_mesh": [["N to 1 Rh; N to 2 Rh", 0.0], ["N to 1 Rh (×2)", 0.0], ["N to 2 Rh (×2); C to 1 Rh", 0.19]], "structure_Å": "C1 0.00 0.00 2.90; H2 -0.75 -0.51 2.28; H3 -0.52 0.38 3.80; H4 0.75 -0.76 3.20; N5 0.61 1.08 2.13; C6 1.28 2.03 2.78; C7 1.50 1.91 4.27; H8 1.54 0.86 4.57; H9 2.45 2.37 4.56; H10 0.70 2.40 4.83; N11 1.78 3.10 2.13; C12 2.42 4.15 2.90; H13 2.49 5.06 2.28; H14 1.84 4.42 3.80; H15 3.45 3.88 3.20; Rh(s) 0.50 0.94 0.11; Rh(s) 1.84 3.26 0.11"}, "run_times": ["a search for a fragment's poses with the learned potential PET-MAD (79 atoms): 257 s on 16 vCPUs (AMD EPYC).", "relaxations with a learned potential, and not DFT (79 atoms): 11 s on one shared H100.", "rev-vdW-DF2 relaxation of a slab, 5 runs (64 to 79 atoms): 27 to 116 s each on 16 vCPUs (AMD EPYC).", "rev-vdW-DF2 single point on a slab, with a search for lower electronic states, 4 runs (64 to 79 atoms): 18 to 284 s each on 16 vCPUs (AMD EPYC).", "r²SCAN+rVV10 single point on a slab, with a search for lower electronic states, 2 runs (64 to 79 atoms): 101 to 134 s each on 16 vCPUs (AMD EPYC).", "optB88-vdW single point on a slab, with a search for lower electronic states, 2 runs (64 to 79 atoms): 40 to 46 s each on 16 vCPUs (AMD EPYC).", "RPBE single point on a slab, with a search for lower electronic states, 2 runs (64 to 79 atoms): 29 to 40 s each on 16 vCPUs (AMD EPYC).", "rev-vdW-DF2 force constants of an adsorbate by finite differences in the DFT code, 3 runs (79 atoms): 375 to 424 s each on 16 vCPUs (AMD EPYC)."]}